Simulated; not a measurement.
{"material": "TaPd₂ on c-BN(110)", "family": "contacts to nitride semiconductors", "design": {"semiconductor": "c-BN", "face": "(110)", "contact": "TaPd2"}, "name": "TaPd₂ on c-BN(110)", "semiconductor": "c-BN", "semiconductor_face": "(110)", "contact": "TaPd2", "contact_structure": "relaxed from COD 1523675", "contact_space_group": "Immm", "spin": "none, so any magnetic order is left out", "terminating_element": null, "segregated_element": null, "method": "Periodic cells of alternating semiconductor and contact, each with two interfaces and its own orientation of the contact, which takes the strain. The learned potential PET-MAD chose each cell's endings and arrangement. Our DFT code then relaxed all but the semiconductor's middle in r²SCAN (PAW, 480 eV). A barrier joins r²SCAN's Fermi level to the bulk's HSE06 band edges through the electrostatic potential in that middle, with spin–orbit coupling in the valence edge. It and the interface energy are means of the cell's two interfaces. The interface energy is against the bulk semiconductor and the strained contact, whose strain energy is the learned potential's, at the chemical potentials given, which are in the middle of any range that is left free, and against the pure element for any added atoms. That with no reservoir has each cell at the potentials that favour it least, of those that the two crystals allow. A relaxation has settled once its forces are under 0.12 eV/Å and the next step promises under 0.03 eV, or once they are under 0.35 eV/Å and two steps have gained under 0.03 eV.", "check_against_measurements": {"summary": "This method failed its comparison with measurements on such contacts. Against published electron barriers of 13 contacts on GaN and AlN, it was 1.16 eV off (root mean square), though studies of n-type and p-type layers differ by more than that among themselves. Within one study, the difference between two contacts was 1.00 eV off, which is worse than the 0.42 eV of predicting none. AlGaN₂, BN, most compounds and interface energies are unchecked. That comparison came before the search was made to favour stoichiometric faces, and a rerun of most of its cases was still worse than predicting none. The calculated gaps of GaN and AlN are 3.15 and 5.61 eV, against a measured 3.43 (Liu et al., MRS Proceedings) and 6.02 (Physical Review B 82, 075208, 2010). So these values are this method's, and aren't known to be a real contact's.", "properties": {}}, "notes": ["with one cell, the barrier is that of the arrangement found, and another search could give a different one", "every interface is clean and at 0 K; the search lets the outer 3 to 4 Å of each crystal mix, which for a reactive metal can take up most or all of the contact, as that may be only 11 Å thick", "the search is short and can miss the lowest arrangement, and the barriers have no image lowering or band bending", "the k-mesh is shifted to leave out the zone's centre, so states at a band's very edge aren't sampled; a negative barrier means that the Fermi level lies in the band, and its size is rough", "VASP supplied the band edges' small steps from the k-mesh to the true extrema, and the spin–orbit shift", "in choosing the cells, any more or less N than a stoichiometric face has was priced at whichever end of the semiconductor's range of chemical potentials favours it least"], "electron_barrier_eV": 2.99, "hole_barrier_eV": 2.79, "hse06_band_gap_eV": 5.78, "interface_energy_J_per_m2": 3.72, "interface_energy_with_no_reservoir_J_per_m2": 3.72, "values_are": "means over the cells", "cells_without_a_result": 0, "barrier_standard_error_eV": 0.27, "barrier_standard_error_is": "from the 0.27 eV by which such a contact's cells usually scatter", "chemical_potentials_against_the_elements_eV": {"B": -1.32, "N": -1.32, "Ta": -0.7, "Pd": -0.35}, "cells": [{"contact_face": "(103)", "contact_strains_percent": [1.6, -1.9], "area_angstrom2": 46.2, "formula": "B80N80Pd28Ta14", "electron_barrier_eV": 2.99, "hole_barrier_eV": 2.79, "interface_energy_J_per_m2": 3.72, "k_mesh": [4, 4, 1], "largest_force_eV_per_angstrom": 0.315, "relaxation_settled": true, "thickest_mixed_layer_angstrom": 0.0, "contact_atoms": 42, "contact_atoms_over_3.6_angstrom_from_the_semiconductors": 30, "structure_from_the_learned_potential": {"lattice_angstrom": [[-5.11, 3.613, 0.0], [-2.555, -7.227, 0.0], [-3.462, -1.876, 35.153]], "species": ["Ta", "Pd", "Ta", "Pd", "Pd", "Pd", "Pd", "Ta", "Pd", "Pd", "Ta", "Pd", "N", "N", "N", "N", "B", "N", "B", "B", "B", "B", "N", "N", "N", "N", "B", "B", "B", "B", "B", "N", "N", "N", "N", "N", "N", "B", "B", "B", "B", "B", "B", "B", "B", "N", "N", "B", "B", "N", "N", "N", "N", "N", "N", "B", "B", "B", "N", "B", "N", "B", "N", "N", "N", "N", "N", "B", "B", "B", "B", "B", "N", "N", "N", "N", "N", "B", "B", "B", "B", "B", "N", "N", "N", "N", "N", "B", "B", "B", "B", "B", "N", "N", "N", "N", "N", "B", "B", "B", "B", "B", "N", "N", "N", "N", "N", "B", "B", "B", "B", "B", "N", "N", "N", "N", "N", "B", "B", "B", "B", "B", "B", "N", "N", "N", "N", "B", "B", "B", "B", "N", "N", "B", "B", "N", "N", "N", "B", "N", "B", "B", "B", "B", "B", "B", "B", "N", "N", "N", "N", "N", "N", "B", "B", "B", "B", "N", "B", "N", "N", "N", "B", "B", "B", "B", "N", "B", "N", "N", "N", "N", "Pd", "Ta", "Pd", "Pd", "Ta", "Pd", "Pd", "Ta", "Pd", "Pd", "Ta", "Pd", "Pd", "Pd", "Ta", "Ta", "Pd", "Pd", "Pd", "Pd", "Ta", "Ta", "Pd", "Pd", "Pd", "Pd", "Ta", "Ta", "Pd", "Pd"], "cartesian_positions_angstrom": [[-7.121, -3.687, -13.622], [-3.254, -4.853, -13.595], [-5.828, -0.017, -13.552], [-3.286, 1.131, -13.514], [-1.959, -1.277, -13.492], [-4.497, -2.404, -13.5], [-6.433, -1.966, -11.671], [-5.048, -4.297, -11.63], [-1.301, 0.591, -11.549], [-5.088, 1.69, -11.483], [-3.754, -0.655, -11.423], [-2.617, -3.109, -11.432], [-5.049, -0.968, -9.557], [-2.543, -4.558, -9.554], [-5.123, -4.556, -9.551], [-2.588, -0.949, -9.529], [-3.815, -5.377, -9.54], [-5.135, 2.665, -9.497], [-3.879, 1.882, -9.486], [-1.284, -1.71, -9.461], [-6.366, -1.688, -9.454], [-3.813, -1.807, -9.405], [-1.278, -2.752, -8.326], [-6.379, -2.721, -8.324], [-3.841, -6.337, -8.32], [-3.834, 0.881, -8.308], [-5.092, -0.01, -8.297], [-2.562, -7.208, -8.309], [-2.565, 0.003, -8.292], [-2.541, -3.648, -8.288], [-5.116, -3.634, -8.289], [-3.825, -2.783, -8.28], [-2.552, -0.919, -7.023], [-5.1, -0.92, -7.023], [-5.109, 2.711, -7.022], [-5.112, -4.53, -7.024], [-2.55, -4.536, -7.013], [-1.268, -1.81, -7.01], [-3.833, -5.422, -7.009], [-3.834, 1.813, -7.003], [-6.383, -1.808, -6.998], [-3.825, -1.823, -6.995], [-5.108, -0.015, -5.737], [-2.559, -7.228, -5.741], [-2.554, -0.01, -5.74], [-3.836, 0.894, -5.749], [-3.839, -6.326, -5.745], [-5.111, -3.624, -5.744], [-2.554, -3.627, -5.735], [-6.386, -2.719, -5.743], [-1.276, -2.724, -5.752], [-3.832, -2.722, -5.738], [-5.114, 2.704, -4.474], [-5.112, -0.914, -4.465], [-5.111, -4.52, -4.473], [-3.834, -5.421, -4.461], [-3.832, 1.804, -4.463], [-3.834, -1.812, -4.46], [-2.552, -4.528, -4.466], [-6.385, -1.813, -4.462], [-2.556, -0.913, -4.471], [-1.278, -1.814, -4.468], [-3.832, -2.71, -3.194], [-3.832, 0.903, -3.194], [-1.278, -2.71, -3.194], [-3.832, -6.323, -3.194], [-6.387, -2.71, -3.194], [-2.555, 0.0, -3.194], [-5.11, -3.613, -3.194], [0.0, 0.0, -3.194], [-2.555, -3.613, -3.194], [-5.11, 0.0, -3.194], [-2.555, -0.903, -1.916], [-5.11, -4.517, -1.916], [-5.11, 2.71, -1.916], [-2.555, -4.517, -1.916], [-5.11, -0.903, -1.916], [-3.832, -5.42, -1.916], [-3.832, -1.807, -1.916], [-6.387, -1.807, -1.916], [-1.278, -1.807, -1.916], [-3.832, 1.807, -1.916], [-3.832, -6.323, -0.639], [-3.832, -2.71, -0.639], [-6.387, -2.71, -0.639], [-1.278, -2.71, -0.639], [-3.832, 0.903, -0.639], [-2.555, -3.613, -0.639], [-2.555, 0.0, -0.639], [-5.11, 0.0, -0.639], [-2.555, -7.227, -0.639], [-5.11, -3.613, -0.639], [-2.555, -4.517, 0.639], [-2.555, -0.903, 0.639], [-5.11, -0.903, 0.639], [-5.11, 2.71, 0.639], [-5.11, -4.517, 0.639], [-1.278, -1.807, 0.639], [-3.832, -5.42, 0.639], [-3.832, 1.807, 0.639], [-6.387, -1.807, 0.639], [-3.832, -1.807, 0.639], [-1.278, -2.71, 1.916], [-3.832, -6.323, 1.916], [-3.832, 0.903, 1.916], [-6.387, -2.71, 1.916], [-3.832, -2.71, 1.916], [-2.555, -7.227, 1.916], [-2.555, -3.613, 1.916], [-5.11, -3.613, 1.916], [-5.11, 0.0, 1.916], [-2.555, 0.0, 1.916], [-5.11, 2.71, 3.194], [-2.555, -4.517, 3.194], [-5.11, -4.517, 3.194], [-5.11, -0.903, 3.194], [-2.555, -0.903, 3.194], [-6.387, -1.807, 3.194], [-1.278, -1.807, 3.194], [-3.832, -1.807, 3.194], [-3.832, 1.807, 3.194], [-3.832, -5.42, 3.194], [-2.553, -7.228, 4.459], [-3.831, -6.326, 4.476], [-3.83, 0.899, 4.472], [-1.28, -2.715, 4.475], [-3.836, -2.713, 4.472], [-5.108, -0.001, 4.46], [-2.551, -0.002, 4.462], [-2.559, -3.616, 4.466], [-5.11, -3.617, 4.464], [-6.386, -2.713, 4.474], [-5.103, 2.709, 5.739], [-1.273, -1.806, 5.739], [-3.825, 1.804, 5.739], [-2.553, -0.908, 5.746], [-5.112, -0.906, 5.744], [-2.558, -4.519, 5.751], [-3.83, -5.42, 5.743], [-5.104, -4.515, 5.754], [-6.387, -1.806, 5.738], [-3.832, -1.806, 5.74], [-2.546, -7.221, 6.985], [-2.55, 0.004, 7.003], [-5.11, 0.009, 7.004], [-2.562, -3.602, 7.007], [-5.103, -3.605, 7.012], [-3.824, 0.892, 7.011], [-1.286, -2.708, 7.024], [-6.381, -2.709, 7.022], [-3.826, -6.327, 7.026], [-3.835, -2.699, 7.028], [-5.101, 2.664, 8.271], [-1.286, -1.801, 8.289], [-6.395, -1.789, 8.285], [-3.82, 1.791, 8.277], [-3.815, -5.42, 8.303], [-2.557, -4.532, 8.309], [-3.839, -1.773, 8.313], [-2.554, -0.901, 8.327], [-5.119, -0.905, 8.323], [-5.106, -4.543, 8.326], [-7.633, -3.583, 9.39], [-5.111, -3.509, 9.461], [-2.546, 0.128, 9.483], [-2.588, -3.546, 9.512], [-3.857, -2.741, 9.513], [-5.095, 0.085, 9.528], [-1.292, -2.721, 9.534], [-6.409, -2.746, 9.537], [-3.826, 0.901, 9.536], [-3.762, -6.39, 9.573], [-3.933, 2.358, 11.339], [-2.41, -5.862, 11.412], [-4.903, -1.098, 11.527], [-3.856, -3.677, 11.538], [-1.32, -2.54, 11.602], [-2.368, -0.08, 11.66], [-0.451, -0.66, 13.494], [-5.648, -3.127, 13.533], [-1.767, -4.317, 13.547], [-4.324, -5.45, 13.538], [-4.299, 0.555, 13.574], [-3.088, -1.906, 13.572], [-4.926, -1.287, 15.547], [-3.647, 2.322, 15.564], [-2.365, -0.084, 15.535], [-3.668, -3.697, 15.553], [-1.096, -2.479, 15.545], [-2.377, -6.108, 15.58], [-2.965, -1.907, 17.566], [-4.248, -5.525, 17.564], [-0.423, -0.705, 17.576], [-1.694, -4.307, 17.571], [-4.26, 0.507, 17.585], [-5.539, -3.098, 17.578], [-1.02, -2.52, 19.601], [-2.297, -6.128, 19.579], [-3.585, 2.306, 19.592], [-4.868, -1.325, 19.602], [-2.289, -0.103, 19.598], [-3.593, -3.73, 19.578]]}, "structure_relaxed_in_r2scan": {"lattice_angstrom": [[-5.11, 3.613, 0.0], [-2.555, -7.227, 0.0], [-3.38, -1.831, 35.1]], "species": ["Ta", "Pd", "Ta", "Pd", "Pd", "Pd", "Pd", "Ta", "Pd", "Pd", "Ta", "Pd", "N", "N", "N", "N", "B", "N", "B", "B", "B", "B", "N", "N", "N", "N", "B", "B", "B", "B", "B", "N", "N", "N", "N", "N", "N", "B", "B", "B", "B", "B", "B", "B", "B", "N", "N", "B", "B", "N", "N", "N", "N", "N", "N", "B", "B", "B", "N", "B", "N", "B", "N", "N", "N", "N", "N", "B", "B", "B", "B", "B", "N", "N", "N", "N", "N", "B", "B", "B", "B", "B", "N", "N", "N", "N", "N", "B", "B", "B", "B", "B", "N", "N", "N", "N", "N", "B", "B", "B", "B", "B", "N", "N", "N", "N", "N", "B", "B", "B", "B", "B", "N", "N", "N", "N", "N", "B", "B", "B", "B", "B", "B", "N", "N", "N", "N", "B", "B", "B", "B", "N", "N", "B", "B", "N", "N", "N", "B", "N", "B", "B", "B", "B", "B", "B", "B", "N", "N", "N", "N", "N", "N", "B", "B", "B", "B", "N", "B", "N", "N", "N", "B", "B", "B", "B", "N", "B", "N", "N", "N", "N", "Pd", "Ta", "Pd", "Pd", "Ta", "Pd", "Pd", "Ta", "Pd", "Pd", "Ta", "Pd", "Pd", "Pd", "Ta", "Ta", "Pd", "Pd", "Pd", "Pd", "Ta", "Ta", "Pd", "Pd", "Pd", "Pd", "Ta", "Ta", "Pd", "Pd"], "cartesian_positions_angstrom": [[-7.218, -3.713, -13.618], [-3.341, -4.876, -13.526], [-5.885, -0.044, -13.522], [-3.359, 1.095, -13.499], [-2.028, -1.328, -13.41], [-4.576, -2.442, -13.499], [-6.555, -1.964, -11.697], [-5.169, -4.259, -11.592], [-1.422, 0.612, -11.452], [-5.152, 1.691, -11.47], [-3.872, -0.665, -11.441], [-2.754, -3.128, -11.325], [-5.048, -0.939, -9.536], [-2.558, -4.513, -9.558], [-5.141, -4.513, -9.529], [-2.576, -0.91, -9.508], [-3.829, -5.356, -9.563], [-5.145, 2.673, -9.494], [-3.88, 1.908, -9.464], [-1.304, -1.703, -9.456], [-6.366, -1.671, -9.516], [-3.797, -1.794, -9.436], [-1.283, -2.725, -8.309], [-6.39, -2.688, -8.326], [-3.844, -6.305, -8.316], [-3.837, 0.902, -8.312], [-5.096, 0.008, -8.32], [-2.569, -7.171, -8.324], [-2.563, 0.031, -8.306], [-2.553, -3.615, -8.304], [-5.123, -3.592, -8.296], [-3.829, -2.746, -8.274], [-2.559, -0.894, -7.014], [-5.113, -0.893, -7.018], [-5.112, 2.728, -7.021], [-5.119, -4.509, -7.015], [-2.551, -4.516, -7.016], [-1.278, -1.787, -7.02], [-3.836, -5.403, -7.022], [-3.839, 1.826, -7.022], [-6.387, -1.792, -7.016], [-3.837, -1.798, -7.006], [-5.11, 0.004, -5.744], [-2.556, -7.221, -5.745], [-2.558, 0.007, -5.746], [-3.838, 0.911, -5.754], [-3.832, -6.319, -5.748], [-5.114, -3.614, -5.74], [-2.553, -3.611, -5.747], [-6.388, -2.709, -5.747], [-1.277, -2.7, -5.747], [-3.834, -2.712, -5.742], [-5.11, 2.713, -4.47], [-5.108, -0.9, -4.467], [-5.116, -4.517, -4.465], [-3.834, -5.413, -4.469], [-3.836, 1.806, -4.47], [-3.831, -1.805, -4.469], [-2.554, -4.51, -4.471], [-6.387, -1.801, -4.469], [-2.559, -0.896, -4.47], [-1.28, -1.797, -4.464], [-3.832, -2.71, -3.194], [-3.832, 0.903, -3.194], [-1.278, -2.71, -3.194], [-3.832, -6.323, -3.194], [-6.387, -2.71, -3.194], [-2.555, 0.0, -3.194], [-5.11, -3.613, -3.194], [0.0, 0.0, -3.194], [-2.555, -3.613, -3.194], [-5.11, 0.0, -3.194], [-2.555, -0.903, -1.916], [-5.11, -4.517, -1.916], [-5.11, 2.71, -1.916], [-2.555, -4.517, -1.916], [-5.11, -0.903, -1.916], [-3.832, -5.42, -1.916], [-3.832, -1.807, -1.916], [-6.387, -1.807, -1.916], [-1.278, -1.807, -1.916], [-3.832, 1.807, -1.916], [-3.832, -6.323, -0.639], [-3.832, -2.71, -0.639], [-6.387, -2.71, -0.639], [-1.278, -2.71, -0.639], [-3.832, 0.903, -0.639], [-2.555, -3.613, -0.639], [-2.555, 0.0, -0.639], [-5.11, 0.0, -0.639], [-2.555, -7.227, -0.639], [-5.11, -3.613, -0.639], [-2.555, -4.517, 0.639], [-2.555, -0.903, 0.639], [-5.11, -0.903, 0.639], [-5.11, 2.71, 0.639], [-5.11, -4.517, 0.639], [-1.278, -1.807, 0.639], [-3.832, -5.42, 0.639], [-3.832, 1.807, 0.639], [-6.387, -1.807, 0.639], [-3.832, -1.807, 0.639], [-1.278, -2.71, 1.916], [-3.832, -6.323, 1.916], [-3.832, 0.903, 1.916], [-6.387, -2.71, 1.916], [-3.832, -2.71, 1.916], [-2.555, -7.227, 1.916], [-2.555, -3.613, 1.916], [-5.11, -3.613, 1.916], [-5.11, 0.0, 1.916], [-2.555, 0.0, 1.916], [-5.11, 2.71, 3.194], [-2.555, -4.517, 3.194], [-5.11, -4.517, 3.194], [-5.11, -0.903, 3.194], [-2.555, -0.903, 3.194], [-6.387, -1.807, 3.194], [-1.278, -1.807, 3.194], [-3.832, -1.807, 3.194], [-3.832, 1.807, 3.194], [-3.832, -5.42, 3.194], [-2.556, -7.226, 4.467], [-3.834, -6.324, 4.465], [-3.831, 0.906, 4.466], [-1.278, -2.712, 4.466], [-3.83, -2.706, 4.474], [-5.108, 0.002, 4.47], [-2.557, 0.0, 4.471], [-2.557, -3.613, 4.47], [-5.108, -3.608, 4.467], [-6.389, -2.709, 4.469], [-5.109, 2.706, 5.74], [-1.281, -1.808, 5.741], [-3.83, 1.807, 5.738], [-2.552, -0.902, 5.752], [-5.109, -0.901, 5.752], [-2.557, -4.514, 5.751], [-3.832, -5.42, 5.744], [-5.108, -4.514, 5.749], [-6.387, -1.802, 5.742], [-3.829, -1.801, 5.752], [-2.561, -7.219, 6.998], [-2.557, 0.012, 7.02], [-5.111, 0.012, 7.026], [-2.559, -3.608, 7.03], [-5.099, -3.605, 7.023], [-3.83, 0.906, 7.003], [-1.285, -2.71, 7.009], [-6.384, -2.71, 7.008], [-3.835, -6.317, 7.021], [-3.83, -2.702, 7.024], [-5.111, 2.676, 8.267], [-1.293, -1.796, 8.294], [-6.391, -1.79, 8.303], [-3.833, 1.804, 8.288], [-3.816, -5.41, 8.324], [-2.552, -4.53, 8.319], [-3.838, -1.772, 8.338], [-2.561, -0.889, 8.333], [-5.115, -0.903, 8.32], [-5.112, -4.539, 8.316], [-7.654, -3.586, 9.401], [-5.117, -3.518, 9.466], [-2.561, 0.128, 9.513], [-2.569, -3.55, 9.524], [-3.856, -2.758, 9.519], [-5.095, 0.066, 9.557], [-1.287, -2.705, 9.518], [-6.416, -2.751, 9.525], [-3.836, 0.923, 9.52], [-3.778, -6.376, 9.558], [-3.933, 2.315, 11.304], [-2.31, -5.867, 11.436], [-4.847, -1.091, 11.544], [-3.777, -3.685, 11.518], [-1.265, -2.523, 11.58], [-2.304, -0.061, 11.649], [-0.411, -0.66, 13.496], [-5.622, -3.098, 13.517], [-1.708, -4.28, 13.544], [-4.285, -5.419, 13.521], [-4.243, 0.573, 13.556], [-3.054, -1.888, 13.554], [-4.907, -1.264, 15.519], [-3.616, 2.344, 15.535], [-2.338, -0.057, 15.548], [-3.643, -3.672, 15.533], [-1.068, -2.453, 15.549], [-2.368, -6.089, 15.558], [-2.947, -1.9, 17.552], [-4.225, -5.494, 17.544], [-0.412, -0.675, 17.565], [-1.66, -4.294, 17.553], [-4.248, 0.532, 17.571], [-5.524, -3.082, 17.554], [-1.015, -2.514, 19.572], [-2.271, -6.112, 19.556], [-3.591, 2.327, 19.571], [-4.843, -1.313, 19.569], [-2.28, -0.066, 19.593], [-3.583, -3.723, 19.582]]}}], "run_times": ["structure search with the learned potential PET-MAD, 2 runs (202 to 234 atoms): 735 to 992 s each on 16 vCPUs (AMD EPYC, Intel Xeon).", "r²SCAN relaxation in our DFT code (202 atoms): 635 s on 16 vCPUs (Intel Xeon).", "r²SCAN single point in our DFT code (202 atoms): 776 s on 16 vCPUs (Intel Xeon)."]}